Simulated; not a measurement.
{"formula": "Ba5Ga6", "space_group": "Cmmm", "property": "plasma frequency and Fermi velocity", "method": {"name": "r²SCAN", "program": "The DFT code and BoltzTraP2 26.3.1", "known_error": "In our tests on 28 metals, its plasma frequencies missed the measured ones by 13% in the median and were mostly too high, most of all in the magnets Fe and FeSn, at 1.7 and 2.6 times the measured."}, "notes": ["BoltzTraP2 interpolated the bands from 2115 irreducible k-points. The sums over the Fermi surface are at 300 K, without spin–orbit coupling. The plasma frequency is Drude's, unscreened. All electrons are taken to have one mean free path λ, which isn't calculated. Correlations that make electrons heavier are left out.", "These are the figures of the magnetic order that is given, and can change much with that order."], "caution": "The crystal's structure or ground state is in some doubt; see the notes after the results.", "structure": {"cell": {"a": 4.46, "b": 33.593, "c": 4.974}, "sites": [["Ba", "2a", 0, 0, 0], ["Ba", "4i", 0, 0.3889, 0], ["Ba", "4j", 0, 0.1956, 0.5], ["Ga", "4i", 0, 0.271, 0], ["Ga", "4j", 0, 0.079, 0.5], ["Ga", "4j", 0, 0.4616, 0.5]], "relaxed_in": "r²SCAN", "starting_structure": "a calculated one from the Alexandria database"}, "values": {"plasma_frequency_eV": 0.82, "rms_fermi_velocity_1e5_m_per_s": 1.57, "resistivity_times_mean_free_path_1e-16_ohm_m2": 126, "lowest_plasma_frequency_eV": 0.41, "highest_plasma_frequency_eV": 0.98, "resistivity_times_mean_free_path_along_best_axis_1e-16_ohm_m2": 93.2, "resistivity_times_mean_free_path_along_worst_axis_1e-16_ohm_m2": 408}, "ground_state": {"method": "r²SCAN", "program": "dft", "energy_above_hull_meV_per_atom": 34, "magnetic_order": "antiferromagnetic", "kind_of_order_is_decided_in_this_method": false}, "notes_on_the_results": {"notes": ["The plasma frequency is 0.98 eV along a, 0.95 along c and 0.41 along b, with a root mean square of 0.82. On their own k-mesh, these sums have 0.35 states per eV and atom at the Fermi level.", "The resistivity times λ is 93.2 × 10⁻¹⁶ Ω m² along a, 93.7 along c and 408 along b, with a harmonic mean of 126.", "The remaining notes are on the crystal's structure and ground state.", "The crystal lies 34 meV per atom above another structure of this formula, one from the Materials Project in space group P6_3/mcm.", "Only some starts reach its moments, and DFT often gives such a metal moments that the real one lacks, so this one's may not be real."]}, "run_times": {"this_property": ["r²SCAN single point with band energies, 8 runs (11 atoms, 400 k-points, spin-polarised): from 62 s (bands at 128 k-points) to 3.6 min (bands at 320 k-points) on 16 vCPUs, summing to 18 min.", "BoltzTraP2, band interpolation and Boltzmann transport, 4 runs (11 atoms): from 4 s (14 bands, 79 irreducible k-points) to 46 s (16 bands, 2,115 irreducible k-points) on 4 vCPUs (AMD EPYC), summing to 62 s.", "Together these used 4.8 vCPU-hours."]}}